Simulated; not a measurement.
{"formula": "Ca2CuO2F2", "space_group": "I4/mmm", "property": "altermagnetism and spin splitting", "method": {"name": "r²SCAN+U (U = 3 eV on Cu)", "program": "dft", "known_error": "Its classing of a given order agreed with a second analysis for all 137 antiferromagnets in our tests, so it is as sure as the calculated order and structure."}, "notes": ["In the calculated order, spins are opposed in all of the Cu–Cu pairs at 3.85 Å and in none at 5.44 Å. The real crystal's pattern can be another.", "The remaining notes are on the crystal's structure and ground state.", "In our tests on ten oxides and oxychlorides of divalent Cu, the gap in r²SCAN with a U missed measured ones by 0.4 eV on average, and was from 1.0 too narrow to 0.4 too wide.", "r²SCAN+U can choose the wrong magnetic order, or give one to a crystal that really has none."], "structure": {"cell": {"a": 3.848, "c": 11.754}, "sites": [["Ca", "4e", 0, 0, 0.3652], ["Cu", "2a", 0, 0, 0], ["O", "4c", 0, 0.5, 0], ["F", "4d", 0, 0.5, 0.25]], "relaxed_in": "r²SCAN+U (U = 3 eV on Cu)", "starting_structure": "a calculated one, made by putting other elements into a structure from the Materials Project or the Crystallography Open Database and relaxing it with the learned potential PET-OMat"}, "values": {"is_altermagnet": false, "largest_spin_moment_within_a_sphere_μB": 0.56}, "ground_state": {"method": "r²SCAN+U", "program": "dft", "energy_above_hull_meV_per_atom": 13, "magnetic_order": "antiferromagnetic"}, "notes_on_the_results": {"notes": ["It isn't an altermagnet, since a translation takes one spin's atoms to the other's, which makes the two spins' bands the same at every k-point. None of the orders that were searched is one."]}}